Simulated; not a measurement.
{"formula": "UFeSi", "space_group": "Pnma", "property": "Bader charges", "method": {"name": "r²SCAN, with Bader's analysis of the density", "program": "our DFT code", "known_error": "In our tests on over 100 crystals, our DFT code's and VASP's mean charges of an element differed by 0.01 e in the median, and by about 0.3 e at most, in perchlorates, where our DFT code's match a calculation with all the electrons."}, "notes": ["A Bader charge is not an oxidation state: in a salt it's usually smaller, and in an alloy it also counts how the atoms share the space.", "Our own script averages the atoms' charges, and gives any maximum of the density on a bond between two like atoms of a non-metal or metalloid to those atoms.", "Electrons between the atoms, as in an electride, count as an atom's unless the density has a maximum there.", "The values leave out spin–orbit coupling.", "The remaining notes are on the crystal's structure and ground state.", "A partly filled 5f shell has several states in r²SCAN, and a calculation can end in one that is up to 0.1 eV per atom above the lowest, with another gap and another ranking of the magnetic orders. In our tests, r²SCAN's volumes for metals with moments on uranium ran from 4% too small to 7% too large.", "DFT can miss strong correlation in the 5f bands of uranium, so the real states at the Fermi level may be quite different.", "r²SCAN can give a metal moments that are too large, or that the real one lacks, and can choose the wrong order."], "caution": "The crystal's structure or ground state is in some doubt; see the notes after the results.", "structure": {"cell": {"a": 7.13, "b": 4.233, "c": 6.578}, "sites": [["U", "4c", 0.0214, 0.25, 0.1781], ["Fe", "4c", 0.356, 0.25, 0.944], ["Si", "4c", 0.195, 0.25, 0.6139]], "relaxed_in": "r²SCAN", "starting_structure": "a measured one from the Crystallography Open Database"}, "values": {"mean_charges_e": {"U": 1.08, "Fe": -0.3, "Si": -0.78}, "mean_basin_volumes_Å3": {"U": 20.0, "Fe": 13.0, "Si": 16.7}}, "ground_state": {"method": "r²SCAN", "program": "our DFT code", "energy_above_hull_meV_per_atom": 0, "magnetic_order": "ferrimagnetic", "kind_of_order_is_decided_in_this_method": false}, "notes_on_the_results": {"notes": ["The remaining notes are on the crystal's structure and ground state.", "Started from a learned potential's guess instead, DFT relaxes the crystal into another form, with space group Pnma and 15.94 Å³ per atom, which is 3 meV per atom lower.", "The ground state's moments on uranium are the spins alone, without the orbital moments that spin–orbit coupling brings. The real moments on uranium, and their order, may be quite different, and in many such metals they vanish.", "The magnetic order is undecided, since the lowest states are too close to rank with confidence.", "Spin–orbit coupling takes the ground state's density of states at the Fermi level from 0.74 to 0.92 per eV per atom. So large a change may come from a sharp peak, and is then unreliable."]}, "run_times": {"this_property": ["Our DFT code, r²SCAN single point with Bader charges (12 atoms, 480 k-points, spin-polarised): 90 s on 16 vCPUs (AMD EPYC)."]}}